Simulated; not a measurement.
{"formula": "Y2MgGe2", "space_group": "P4/mbm", "property": "Seebeck coefficient against doping and temperature", "of": {"carriers": "holes"}, "method": {"name": "Boltzmann equation at a constant relaxation time, on HSE06's bands with spin–orbit coupling, as our own script fitted them to its levels and r²SCAN's", "program": "The DFT code and BoltzTraP2 26.3.1", "known_error": "In our tests on five undoped semimetals at 300 K, it had the wrong sign in two, and missed the measured coefficients by 8 to 79 μV/K, while it gave another, Fe₂VAl, a false gap of about 1 eV. In later tests with the DFT code on ScAs and WSi₂, whose bands overlap by over 1 eV, it had the right signs, and missed their small coefficients by up to 7 μV/K. Our only test on a doped crystal whose bands overlap by over 0.1 eV in r²SCAN was Cu₃SbSe₄, which is really a semiconductor, and there it missed measured coefficients by up to 370 μV/K."}, "notes": ["Each mass is that of one parabolic band with as many holes and the same conductivity or Seebeck coefficient. Those are of the holes alone, and count the undoped crystal's own among them.", "The values without an axis are for grains of all orientations side by side.", "While one sign of carrier conducts, the coefficient depends on how the relaxation time changes with energy, and not on its length. The second set of values has scattering in proportion to the density of states, which in doped crystals missed measurements by more, nearly always falling short, and sometimes had the wrong sign. Among undoped semimetals it had the measured sign in CoSi, NbP, NbAs, TaAs and ScAs, but on r²SCAN's bands not in Fe₂VAl.", "Doping only moves the Fermi level in the static crystal's bands, which is crude at 10²¹ per cm³. Phonon drag and polarons are left out, and whether the crystal can be so doped or so heated isn't calculated."], "caution": "Some of these results are doubtful; see the notes after them.", "structure": {"cell": {"a": 7.264, "c": 4.242}, "sites": [["Y", "4g", 0.1781, 0.6781, 0], ["Mg", "2b", 0, 0, 0.5], ["Ge", "4h", 0.3775, 0.8775, 0.5]], "relaxed_in": "r²SCAN", "starting_structure": "a calculated one from the Materials Project"}, "values": {"net_doping_per_cm3": [1e+18, 1e+19, 1e+20, 1e+21], "seebeck_coefficient_microvolt_per_K": {"300 K": [1, 1, 1, 1], "600 K": [3, 3, 3, 2], "900 K": [5, 5, 5, 5]}, "seebeck_coefficient_with_scattering_by_density_of_states_microvolt_per_K": {"300 K": [5, 4, 4, -2], "600 K": [7, 7, 6, 0], "900 K": [7, 7, 7, 2]}, "seebeck_coefficient_by_axis_microvolt_per_K": {"a": {"300 K": [5, 5, 5, 5], "600 K": [11, 11, 11, 10], "900 K": [17, 17, 17, 18]}, "c": {"300 K": [-3, -3, -3, -4], "600 K": [-5, -5, -6, -8], "900 K": [-7, -7, -8, -11]}}, "conductivity_over_relaxation_time_1e18_per_ohm_m_s": {"300 K": [160, 160, 160, 160], "600 K": [160, 160, 160, 160], "900 K": [160, 160, 160, 160]}, "conductivity_over_relaxation_time_by_axis_1e18_per_ohm_m_s": {"a": {"300 K": [120, 120, 120, 130], "600 K": [120, 120, 120, 130], "900 K": [120, 120, 120, 130]}, "c": {"300 K": [230, 230, 230, 220], "600 K": [230, 230, 230, 220], "900 K": [230, 230, 230, 220]}}, "undoped_seebeck_coefficient_microvolt_per_K": {"300 K": 1, "600 K": 3, "900 K": 5}, "undoped_seebeck_coefficient_with_scattering_by_density_of_states_microvolt_per_K": {"300 K": 5, "600 K": 7, "900 K": 7}, "undoped_seebeck_coefficient_by_axis_microvolt_per_K": {"a": {"300 K": 5, "600 K": 11, "900 K": 17}, "c": {"300 K": -3, "600 K": -5, "900 K": -7}}, "undoped_conductivity_over_relaxation_time_1e18_per_ohm_m_s": {"300 K": 160, "600 K": 160, "900 K": 160}, "undoped_conductivity_over_relaxation_time_by_axis_1e18_per_ohm_m_s": {"a": {"300 K": 120, "600 K": 120, "900 K": 120}, "c": {"300 K": 230, "600 K": 230, "900 K": 230}}, "undoped_carriers_of_each_sign_per_cm3": {"300 K": 9.7e+20, "600 K": 1e+21, "900 K": 1.1e+21}, "fermi_level_below_the_valence_band_top_eV": {"300 K": [0.51, 0.51, 0.52, 0.62], "600 K": [0.51, 0.51, 0.52, 0.62], "900 K": [0.51, 0.51, 0.52, 0.62]}, "conductivity_mass_in_electron_masses": {"300 K": [0.32, 0.32, 0.33, 0.39], "600 K": [0.33, 0.33, 0.34, 0.4], "900 K": [0.35, 0.36, 0.36, 0.42]}, "seebeck_mass_in_electron_masses": {"300 K": [0.56, 0.57, 0.57, 0.66], "600 K": [0.61, 0.61, 0.61, 0.68], "900 K": [0.65, 0.65, 0.66, 0.7]}, "highest_power_factor_over_relaxation_time_1e10_W_per_m_K2_s": {"300 K": 0.026, "600 K": 0.14, "900 K": 0.44}, "doping_at_that_power_factor_per_cm3": {"300 K": 1e+17, "600 K": 1e+17, "900 K": 1e+21}, "seebeck_coefficient_at_that_power_factor_microvolt_per_K": {"300 K": 1, "600 K": 3, "900 K": 5}, "overlap_of_these_bands_eV": 0.98}, "ground_state": {"method": "r²SCAN", "program": "dft", "energy_above_hull_meV_per_atom": 0, "magnetic_order": "none"}, "notes_on_the_results": {"notes": ["The bands are r²SCAN's, corrected by a fit to HSE06's own levels at 51 k-points. Near the edges the fit misses a point that is left out of it by about 7 meV, on average.", "The bands have an overlap of 0.98 eV, against an overlap of 0.83 eV in r²SCAN with spin–orbit coupling. A narrow gap or an overlap can change much with the method, and these results with it. HSE06 was made self-consistent on a thin k-mesh, which can widen a narrow gap by about 0.05 eV.", "Within 0.3 eV of their top, the valence bands have maxima at a point near k = (0, 0, 0.1) (2 valleys) and at Z (one valley, 0.04 eV lower). Here k is in the reciprocal axes of the conventional cell. Valleys with a barrier of under 15 meV between them count as one.", "BoltzTraP2 interpolated the bands from 675 k-points that symmetry leaves distinct, and misses further points in and around the overlap by about 7 meV.", "If the real crystal has a gap, even HSE06 may leave it too narrow or closed, since the structure was relaxed without one, which can move the bonds that set it.", "The undoped crystal's own electrons and holes change the coefficient by 10 μV/K or more up to 10²¹ per cm³ at 300 K, up to 10²¹ at 600 K and up to 10²¹ at 900 K, and the second set's often at heavier doping and lower temperature too. Those values hang on the overlap, and on giving electrons and holes the same relaxation time.", "The undoped values hang on the overlap, and the coefficient above all on the assumption that electrons and holes have the same relaxation time.", "The highest power factor is sought among the dopings of 10¹⁷ to 10²¹ per cm³ that give the coefficient the carriers' own sign, and leave the Fermi level within 0.5 eV of the overlap. At 300, 600 and 900 K it is still rising at one of those limits. At 300, 600 and 900 K its coefficient is under 100 μV/K in size, so the carriers' own conduction of heat would leave a poor thermoelectric."]}, "run_times": {"this_property": ["r²SCAN+SOC single point with band energies, 12 runs (10 atoms, 224 k-points): from 13 s (bands at 7 k-points) to 62 s (bands at 87 k-points) on 16 vCPUs, summing to 5.6 min.", "Gaussian-process model of a hybrid's correction to the bands, 4 runs: 2 to 3 s each on 4 vCPUs (AMD EPYC), summing to 9 s.", "HSE06+SOC single point with band energies, 3 runs (10 atoms, 16 k-points, light settings): from 5.9 min (bands at 13 k-points) to 8.3 min (bands at 18 k-points) on 16 vCPUs (AMD EPYC), summing to 21 min.", "BoltzTraP2, band interpolation and Boltzmann transport (10 atoms, 10 bands, 675 irreducible k-points): 27 s on 4 vCPUs (AMD EPYC).", "BoltzTraP2, band interpolation and search for valleys (10 atoms, 10 bands, 675 irreducible k-points): 23 s on 4 vCPUs (AMD EPYC).", "Together these used 7.1 vCPU-hours."]}}